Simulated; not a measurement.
{"formula": "Ag2NiF4", "space_group": "Pbam", "property": "magnetic ground state among collinear orders", "method": {"name": "r²SCAN+U (U = 2.4 eV on Ni)", "program": "dft", "known_error": "On oxides and halides with a U in our tests, it told rightly whether a magnet has a net moment or is an antiferromagnet in 158 of 184, missed measured ordered moments by 0.3 μB on average, and gave an order to 10 of 11 that really have none. Its competing phases and elements may have used one too. Put on one zero, their energies agreed within 0.13 meV per atom in nine of ten, but about one magnetic run in fifty ended in another state."}, "notes": ["The moments are spins alone, and a site's is that within a sphere whose radius is about 0.4 of its atom's shortest bond.", "A label such as F1 counts that element's sites, in the structure's order.", "In our tests on five chlorides and bromides, the gap in r²SCAN with a U was up to 1.5 eV too narrow. We have tested no fluoride, whose gap may be several eV too narrow."], "caution": "Some of these results are doubtful; see the notes after them.", "values": {"magnetic_order": "antiferromagnetic", "kind_of_order_is_decided_in_this_method": false, "net_moment_μB_per_formula_unit": 0.0, "site_moments_μB": {"Ni": [1.74, -1.74], "F1": [0.06, -0.06], "F2": [0.03, -0.03]}, "list_of_orders": [{"order": "the ground state's order (spins opposed in none of the Ni–Ni pairs at 3.06 Å, all at 5.67 Å and none at 6.21 Å)", "energy_meV_per_magnetic_atom": -0.4}, {"order": "spins opposed in none of the Ni–Ni pairs at 3.06 Å, half at 5.67 Å and all at 6.21 Å", "energy_meV_per_magnetic_atom": -0.2}, {"order": "spins opposed in none of the Ni–Ni pairs at 3.06 Å, half at 5.67 Å and none at 6.21 Å", "energy_meV_per_magnetic_atom": -0.2}, {"order": "parallel spins", "energy_meV_per_magnetic_atom": 0}, {"order": "spins opposed in all of the Ni–Ni pairs at 3.06 Å, none at 5.67 Å and none at 6.21 Å", "energy_meV_per_magnetic_atom": 0.7}]}, "structure": {"cell": {"a": 6.213, "b": 9.48, "c": 3.064}, "sites": [["Ag", "4g", 0.0433, 0.3444, 0], ["Ni", "2b", 0, 0, 0.5], ["F", "4g", 0.1891, 0.0647, 0], ["F", "4h", 0.1548, 0.8177, 0.5]], "relaxed_in": "r²SCAN+U (U = 2.4 eV on Ni)", "starting_structure": "a calculated one from the Alexandria database"}, "ground_state": {"method": "r²SCAN+U", "program": "dft", "energy_above_hull_meV_per_atom": 1}, "notes_on_the_results": {"notes": ["By their coarse meshes of k-points, the list's energies can be several meV off.", "The magnetic order is undecided, since the lowest states are too close to rank with confidence. One of them has a net moment of 2.0 μB per formula unit, and the values are for another. Spins are parallel out to 3.06 Å, and opposed in all of the Ni–Ni pairs at 5.67 Å and in none at 6.13 Å. The spins form alternating (010) layers, 4.7 Å apart.", "This is the lowest state found from 15 collinear starts. The list's distances and energies, per Ni, are from rougher runs with fewer k-points, on the structure relaxed from parallel spins. With the full k-points, and relaxed only where that promised a gain, this state lies 0.4 meV per Ni below parallel spins. Relaxing this order promised next to no gain, so its structure is the one to which the parallel start relaxed. The list leaves out further states, from 0.0 up."]}}